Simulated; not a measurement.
{"formula": "SrCu4AsP2", "space_group": "P4/mmm", "property": "plasma frequency and Fermi velocity", "method": {"name": "r²SCAN", "program": "The DFT code and BoltzTraP2 26.3.1", "known_error": "In our tests on 28 metals, its plasma frequencies missed the measured ones by 13% in the median and were mostly too high, most of all in the magnets Fe and FeSn, at 1.7 and 2.6 times the measured."}, "notes": ["BoltzTraP2 interpolated the bands from 147 irreducible k-points. The sums over the Fermi surface are at 300 K, without spin–orbit coupling. The plasma frequency is Drude's, unscreened. All electrons are taken to have one mean free path λ, which isn't calculated. Correlations that make electrons heavier are left out."], "values": {"plasma_frequency_eV": 4.06, "rms_fermi_velocity_1e5_m_per_s": 5.76, "resistivity_times_mean_free_path_1e-16_ohm_m2": 18.5, "lowest_plasma_frequency_eV": 3.96, "highest_plasma_frequency_eV": 4.25, "resistivity_times_mean_free_path_along_best_axis_1e-16_ohm_m2": 16.6, "resistivity_times_mean_free_path_along_worst_axis_1e-16_ohm_m2": 19.6}, "structure": {"cell": {"a": 4.116, "c": 7.545}, "sites": [["Sr", "1a", 0, 0, 0], ["Cu", "4i", 0, 0.5, 0.3162], ["As", "1b", 0, 0, 0.5], ["P", "2h", 0.5, 0.5, 0.1553]], "relaxed_in": "r²SCAN", "starting_structure": "a calculated one from the Alexandria database"}, "ground_state": {"method": "r²SCAN", "program": "dft", "energy_above_hull_meV_per_atom": 29, "magnetic_order": "none"}, "notes_on_the_results": {"notes": ["The plasma frequency is 3.96 eV in the ab plane and 4.25 along c, with a root mean square of 4.06. On their own k-mesh, these sums have 0.30 states per eV and atom at the Fermi level.", "The resistivity times λ is 19.6 × 10⁻¹⁶ Ω m² in the ab plane and 16.6 along c, with a harmonic mean of 18.5."]}, "run_times": {"this_property": ["r²SCAN single point with band energies, 2 runs (8 atoms, 384 k-points): 16 s (bands at 72 k-points) and 16 s (bands at 147 k-points) on 4 vCPUs (AMD EPYC).", "r²SCAN single point with band energies (8 atoms, 384 k-points, bands at 320 k-points): 12 s on 16 vCPUs (AMD EPYC).", "BoltzTraP2, band interpolation and Boltzmann transport, 2 runs (8 atoms, 4 bands): 5 s (147 irreducible k-points) and 6 s (72 irreducible k-points) on 4 vCPUs (AMD EPYC).", "Together these used 6.1 vCPU-minutes."]}}